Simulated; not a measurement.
{"formula": "Mn2Sb2O7", "space_group": "Fd-3m", "property": "altermagnetism and spin splitting", "method": {"name": "r²SCAN+U (U = 1.7 eV on Mn)", "program": "dft", "known_error": "Its classing of a given order agreed with a second analysis for all 137 antiferromagnets in our tests, so it is as sure as the calculated order and structure."}, "notes": ["The values leave out spin–orbit coupling.", "The remaining notes are on the crystal's structure and ground state.", "A real form can lie above another if it is made at high pressure or temperature. DFT can also misrank two forms, as r²SCAN puts rutile above anatase, and hcp Co above bcc.", "In our tests on oxides of divalent Mn or Ni, the gap in r²SCAN with a U was mostly too narrow, by up to 1.8 eV.", "r²SCAN+U can choose the wrong magnetic order, or give one to a crystal that really has none."], "caution": "Some of these results are doubtful; see the notes after them.", "values": {"is_altermagnet": false, "largest_spin_moment_within_a_sphere_μB": 4.31, "best_other_order_less_best_altermagnet_meV_per_magnetic_atom": -0.7}, "structure": {"origin_choice": 2, "cell": {"a": 10.164}, "sites": [["Mn", "16c", 0, 0, 0], ["Sb", "16d", 0.5, 0.5, 0.5], ["O", "8a", 0.125, 0.125, 0.125], ["O", "48f", 0.4235, 0.125, 0.125]], "relaxed_in": "r²SCAN+U (U = 1.7 eV on Mn)", "starting_structure": "a calculated one from the Materials Project"}, "ground_state": {"method": "r²SCAN+U", "program": "dft", "energy_above_hull_meV_per_atom": 33, "magnetic_order": "antiferromagnetic"}, "notes_on_the_results": {"notes": ["In the calculated order, spins are opposed in 2/3 of the Mn–Mn pairs at 3.59 Å. The real crystal's pattern can be another.", "It isn't an altermagnet, since a translation takes one spin's atoms to the other's, which makes the two spins' bands the same at every k-point. Of the orders that were searched, the best altermagnet lies within 1 meV per Mn of it, which is too close to rank. That compares the best order of each sort on the structure and k-points of the search's rougher runs, and so leaves out what each gains by relaxing. The two oppose about the same shares of the near pairs of spins, so a list of orders by those shares may show them as one.", "The remaining notes are on the crystal's structure and ground state.", "Another structure of this formula, a measured one (COD 8104321) in space group P3_121, lies 12 meV per atom below the crystal."]}}